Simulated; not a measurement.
{"formula": "ScVB3", "space_group": "Cmcm", "property": "Bader charges", "method": {"name": "r²SCAN, with Bader's analysis of the density", "program": "our DFT code", "known_error": "In our tests on over 100 crystals, our DFT code's and VASP's mean charges of an element differed by 0.01 e in the median, and by about 0.3 e at most, in perchlorates, where our DFT code's match a calculation with all the electrons."}, "notes": ["Sites are numbered by element in the order of the structure's list, and are given only where an element's atoms differ by 0.05 e or more.", "A Bader charge is not an oxidation state: in a salt it's usually smaller, and in an alloy it also counts how the atoms share the space.", "Our own script averages the atoms' charges, and gives any maximum of the density on a bond between two like atoms of a non-metal or metalloid to those atoms.", "Electrons between the atoms, as in an electride, count as an atom's unless the density has a maximum there."], "structure": {"cell": {"a": 3.307, "b": 18.938, "c": 3.053}, "sites": [["Sc", "4c", 0, 0.0736, 0.25], ["V", "4c", 0, 0.7933, 0.25], ["B", "4c", 0, 0.3784, 0.25], ["B", "4c", 0, 0.4766, 0.25], ["B", "4c", 0, 0.6722, 0.25]], "relaxed_in": "r²SCAN", "starting_structure": "a calculated one from the Alexandria database"}, "values": {"mean_charges_e": {"Sc": 1.57, "V": 1.11, "B": -0.89}, "charges_of_unlike_sites_e": {"B1": -0.85, "B2": -0.76, "B3": -1.07}, "mean_basin_volumes_Å3": {"Sc": 8.7, "V": 9.8, "B": 9.8}}, "ground_state": {"method": "r²SCAN", "program": "our DFT code", "energy_above_hull_meV_per_atom": 102, "magnetic_order": "none"}, "run_times": {"this_property": ["Our DFT code, r²SCAN single point with Bader charges (10 atoms, 900 k-points): 28 s on 4 vCPUs (AMD EPYC)."]}}